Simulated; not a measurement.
{"formula": "PrSbTe", "space_group": "P4/nmm", "property": "Seebeck coefficient against doping and temperature", "of": {"carriers": "electrons"}, "method": {"name": "Boltzmann equation at a constant relaxation time, on HSE06's bands without spin–orbit coupling, as our own script fitted them to its levels and r²SCAN's", "program": "Our DFT code and BoltzTraP2 26.3.1", "known_error": "In our tests on five undoped semimetals at 300 K, it had the wrong sign in two, and missed the measured coefficients by 8 to 79 μV/K, while it gave another, Fe₂VAl, a false gap of about 1 eV. In later tests with our DFT code on ScAs and WSi₂, whose bands overlap by over 1 eV, it had the right signs, and missed their small coefficients by up to 7 μV/K. Our only test on a doped crystal whose bands overlap by over 0.1 eV in r²SCAN was Cu₃SbSe₄, which is really a semiconductor, and there it missed measured coefficients by up to 370 μV/K. Those tests were with spin–orbit coupling."}, "notes": ["BoltzTraP2 interpolated the bands from 642 k-points that symmetry leaves distinct, and misses further points near the edges by about 29 meV.", "Each mass is that of one parabolic band with as many electrons and the same conductivity or Seebeck coefficient. Those are of the electrons alone, and count the undoped crystal's own among them.", "While one sign of carrier conducts, the coefficient depends on how the relaxation time changes with energy, and not on its length. The second set of values has scattering in proportion to the density of states, which in doped crystals missed measurements by more, nearly always falling short, and sometimes had the wrong sign. Among undoped semimetals it had the measured sign in CoSi, NbP, NbAs, TaAs and ScAs, but on r²SCAN's bands not in Fe₂VAl.", "Doping only moves the Fermi level in the static crystal's bands, which is crude at 10²¹ per cm³. Phonon drag and polarons are left out, and whether the crystal can be so doped or so heated isn't calculated.", "The remaining notes are on the crystal's structure and ground state.", "Pr is calculated as trivalent, with its 4f electrons held in the core, so their moment and levels are left out. Its PAW file is pslibrary's, regenerated with an added f projector that was set by agreement with VASP.", "The ground state's values with spin–orbit coupling are our DFT code's without it, plus the changes that VASP finds in r²SCAN, since our DFT code can't add it with our PAW files that hold 4f electrons in the core."], "caution": "Some of these results are doubtful; see the notes after them.", "structure": {"origin_choice": 2, "cell": {"a": 4.341, "c": 9.627}, "sites": [["Pr", "2c", 0.25, 0.25, 0.2758], ["Sb", "2a", 0.75, 0.25, 0], ["Te", "2c", 0.25, 0.25, 0.6233]], "relaxed_in": "r²SCAN+rVV10", "starting_structure": "a calculated one from the Materials Project"}, "values": {"seebeck_coefficient_microvolt_per_K": null}, "ground_state": {"method": "r²SCAN+rVV10", "program": "our DFT code", "energy_above_hull_meV_per_atom": 0, "magnetic_order_without_4f_moments": "none"}, "notes_on_the_results": {"notes": ["The interpolation misses further points near the edges by about 29 meV, which is more than our check allows. So the figures are only a guide, and aren't counted as this crystal's values.", "The bands are r²SCAN's, corrected by a fit to HSE06's own levels at 78 k-points. Near the edges the fit misses a point that is left out of it by about 11 meV, on average.", "The bands have an overlap of 0.31 eV, against an overlap of 0.26 eV in r²SCAN. A narrow gap or an overlap can change much with the method, and these results with it. The 4f electrons of Pr are held in the core. That leaves out their moments, which would scatter the carriers, and their levels, which may lie in the gap and trap them.", "Within 0.3 eV of their bottom, the conduction bands have minima at a point near k = (0.45, 0, 0.02) (4 valleys), at a point near k = (0.3, 0.12, 0) (8 valleys, 0.22 eV higher) and at a point near k = (0.33, 0.1, 0) (8 valleys, 0.24 eV higher). Here k is in the reciprocal axes of the conventional cell. Valleys with a barrier of under 15 meV between them count as one.", "These bands leave out spin–orbit coupling, which our DFT code can't give with the PAW files that we made to hold 4f in the core. It would change the coefficient wherever it splits or moves a band's edge. In VASP's r²SCAN, the bands have an overlap of 0.30 eV with it, and an overlap of 0.32 eV without.", "If the real crystal has a gap, even HSE06 may leave it too narrow or closed, since the structure was relaxed without one, which can move the bonds that set it.", "The undoped crystal's own electrons and holes change the coefficient by 10 μV/K or more up to 10²⁰ per cm³ at 300 K, up to 10²⁰ at 600 K and up to 10²⁰ at 900 K, and the second set's often at heavier doping and lower temperature too. Those values, of which some even have their sign reversed, hang on the overlap, and on giving electrons and holes the same relaxation time.", "The undoped values hang on the overlap, and the coefficient above all on the assumption that electrons and holes have the same relaxation time. At 300 and 600 K the two sets disagree even in its sign, so the bands alone don't settle it.", "The values without an axis are for grains of all orientations side by side. It can conduct under 5% as well along c as it does at best, so the coefficient there is of little use, and a few carriers of the other sign can set it.", "The highest power factor is sought among the dopings of 10¹⁷ to 10²¹ per cm³ that give the coefficient the carriers' own sign, and leave the Fermi level within 0.5 eV of the overlap. At 300, 600 and 900 K its coefficient is under 100 μV/K in size, so the carriers' own conduction of heat would leave a poor thermoelectric."]}, "run_times": {"this_property": ["Our DFT code, r²SCAN single point, 2 runs (6 atoms): 9 s (64 k-points) and 12 s (216 k-points) on 4 vCPUs (Intel Xeon).", "Our DFT code, r²SCAN single point with band energies, 8 runs (6 atoms): from 10 s (100 k-points, bands at 12 k-points) to 21 s (128 k-points, bands at 73 k-points) on 4 vCPUs (Intel Xeon), summing to 2.1 min.", "Our DFT code, r²SCAN single point with band energies, 3 runs (6 atoms): from 10 s (100 k-points, bands at 260 k-points) to 19 s (100 k-points, bands at 263 k-points) on 16 vCPUs (Intel Xeon), summing to 41 s.", "Gaussian-process model of a hybrid's correction to the bands, 4 runs: 2 s each on 4 vCPUs (AMD EPYC), summing to 8 s.", "Our DFT code, HSE06 single point with band energies, 3 runs (6 atoms, 75 k-points, light settings): from 2.0 min (bands at 20 k-points) to 4.1 min (bands at 26 k-points) on 16 vCPUs, summing to 9.4 min.", "BoltzTraP2, band interpolation and Boltzmann transport (6 atoms, 6 bands, 642 irreducible k-points): 15 s on 4 vCPUs (AMD EPYC).", "BoltzTraP2, band interpolation and search for valleys (6 atoms, 6 bands, 642 irreducible k-points): 13 s on 4 vCPUs (AMD EPYC).", "Together these used 2.9 vCPU-hours."]}}